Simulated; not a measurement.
{"formula": "RaSr3Ti4O12", "space_group": "P4/mmm", "property": "relaxed structure and formation energy", "method": {"name": "r²SCAN", "program": "dft", "known_error": "On oxides and halides in our tests, it missed measured formation enthalpies by 0.07 eV per atom and volumes by 1% on average."}, "notes": ["A learned potential took the relaxation's first steps, and DFT finished it. No distortion of lower symmetry was looked for, except any that an order of spins or orbitals brings, so the crystal may be unstable against one.", "The values with spin–orbit coupling rest on a further run, with no atom moved. All the others leave it out.", "The hull is built from a list of measured and predicted phases of these elements, in the same method. Most of those were relaxed by a learned potential and then loosely by DFT, which in a few left the potential's cell as it was.", "In our tests the cohesive energies of 22 transition metals missed by 0.4 eV per atom on average, and a compound carries its elements' errors in proportion.", "A label such as Sr1 counts that element's sites, in the structure's order.", "The formation energy is relative to bcc Ra, fcc Sr (ferromagnetic in r²SCAN, unlike the real metal; the moments lower that metal by about 8 meV per Sr atom), ω-Ti (lower in r²SCAN than its usual form) and O₂ molecules.", "Our list of phases has no other structure of this formula, so none was compared.", "Nearly all the compounds of Ra from which the hull is built are copies of like elements' compounds, so a missing competing phase is likelier than usual.", "Radium has no stable isotope, so this crystal is radioactive.", "The gap in r²SCAN is typically 20 to 30% too narrow, by our tests."], "caution": "Some of these results are doubtful; see the notes after them.", "values": {"formation_energy_eV_per_atom": -3.402, "energy_above_hull_meV_per_atom": 11, "cohesive_energy_eV_per_atom": 6.39, "band_gap_eV": 2.21, "density_g_per_cm3": 5.9, "volume_Å3_per_atom": 12.27, "magnetic_order": "none", "formation_energy_with_spin_orbit_eV_per_atom": -3.402, "band_gap_with_spin_orbit_eV": 2.17, "dimensions_of_bonding": 3, "is_polar": false, "nearest_neighbours_Å": {"Ti–O": 1.93, "Sr–O": 2.74, "Ra–O": 2.79}, "neighbours": {"Ra": "12 O (4 at 2.79 and 8 at 2.89 Å) [RaO₁₂ cuboctahedron]", "Sr1 and Sr2": "12 O at 2.74 to 2.79 Å [SrO₁₂ cuboctahedron]", "Ti1 and Ti2": "6 O at 1.93 to 2.08 Å [TiO₆ octahedron]", "O1": "2 Ti at 2.08 Å (180° apart) and 4 Ra at 2.79 Å", "O2, O3 and O5": "2 Ti at 1.93 to 1.97 Å (180° apart) and 4 Sr at 2.77 to 2.79 Å", "O4": "2 Ti at 1.97 Å (178° apart), 2 Sr at 2.74 Å and 2 Ra at 2.89 Å"}, "shortest_distances_of_other_pairs_Å": {"Sr–Ti": 3.39, "Ra–Ti": 3.48, "Ti–Ti": 3.88, "Sr–Sr": 3.88, "Ra–Ra": 3.94}, "lowest_mixture_of_other_formulas": [{"formula": "SrTiO3", "space_group": "I4/mcm", "share_of_atoms": 0.75, "formation_energy_eV_per_atom": -3.454, "structure_is_from": "the Materials Project"}, {"formula": "RaTiO3", "space_group": "Amm2", "share_of_atoms": 0.25, "formation_energy_eV_per_atom": -3.29, "structure_is_by_analogy": true}], "energy_above_that_mixture_meV_per_atom": 11}, "structure": {"cell": {"a": 3.944, "c": 15.784}, "sites": [["Ra", "1a", 0, 0, 0], ["Sr", "1b", 0, 0, 0.5], ["Sr", "2g", 0, 0, 0.2539], ["Ti", "2h", 0.5, 0.5, 0.1315], ["Ti", "2h", 0.5, 0.5, 0.377], ["O", "1c", 0.5, 0.5, 0], ["O", "1d", 0.5, 0.5, 0.5], ["O", "2h", 0.5, 0.5, 0.2538], ["O", "4i", 0, 0.5, 0.1338], ["O", "4i", 0, 0.5, 0.3771]], "relaxed_in": "r²SCAN", "before_relaxation": {"source": "a guess, made by putting other elements into another crystal's structure, with its cell estimated from like compounds, by learned potentials and a fit to DFT's volumes", "space_group": "P4/mmm", "cell": {"a": 3.937, "c": 15.754}, "sites": [["Ra", "1a", 0, 0, 0], ["Sr", "1b", 0, 0, 0.5], ["Sr", "2g", 0, 0, 0.2543], ["Ti", "2h", 0.5, 0.5, 0.1317], ["Ti", "2h", 0.5, 0.5, 0.3769], ["O", "1c", 0.5, 0.5, 0], ["O", "1d", 0.5, 0.5, 0.5], ["O", "2h", 0.5, 0.5, 0.2531], ["O", "4i", 0, 0.5, 0.1321], ["O", "4i", 0, 0.5, 0.3765]]}}, "notes_on_the_results": {"notes": ["Through its 12 O, Ra shares faces with 4 Ra, 2 Sr and 8 Ti, and corners with 4 Ra and 8 Sr. Through its 12 O, Sr1 shares faces with 6 Sr and 8 Ti, and corners with 12 Sr. Through its 12 O, Sr2 shares faces with 1 Ra, 5 Sr and 8 Ti, and corners with 4 Ra and 8 Sr. Through its 6 O, Ti1 shares faces with 4 Ra and 4 Sr, and corners with 6 Ti (Ti–O–Ti 178 to 180°). Through its 6 O, Ti2 shares faces with 8 Sr, and corners with 6 Ti (Ti–O–Ti 180°).", "The relaxed crystal is itself among the listed phases, one built by analogy with a form of BaSr₃Ti₄O₁₂.", "No moments survive from a start with parallel spins.", "Whether the band gap is direct is left open, since the calculated cell is nearly 4 copies of a smaller one, whose bands it folds together."]}, "run_times": {"relaxation_and_ground_state": ["The learned potential PET-MAD, first guess at the structure, which DFT may not use (20 atoms): 12 s on 4 vCPUs (AMD EPYC).", "r²SCAN single point, 3 runs (20 atoms): from 22 s (32 k-points) to 39 s (196 k-points) on 4 vCPUs (Intel Xeon), summing to 94 s.", "r²SCAN relaxation (20 atoms, 32 k-points, 7 steps): 91 s on 4 vCPUs (Intel Xeon).", "r²SCAN single point with band energies, 2 runs (20 atoms, 32 k-points): 24 s (bands at 10 k-points) and 44 s (bands at 41 k-points) on 4 vCPUs (Intel Xeon).", "r²SCAN+SOC single point with band energies (20 atoms, 32 k-points, bands at 12 k-points): 62 s on 16 vCPUs (Intel Xeon).", "Together these used 34 vCPU-minutes."]}}